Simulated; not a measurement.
{"formula": "ZrRhPdZn", "space_group": "F-43m", "property": "relaxed structure and formation energy", "method": {"name": "r²SCAN", "program": "dft", "known_error": "On alloys and other crystals with few anions or none in our tests, it missed measured formation enthalpies by 0.05 eV per atom and volumes by 1.5% on average. Its competing phases and elements may have used any of our builds. Put on one zero, their energies agreed within 0.13 meV per atom in nine of ten, but about one magnetic run in fifty ended in another state."}, "notes": ["A learned potential took the relaxation's first steps, and DFT finished it. No distortion of lower symmetry was looked for, except any that an order of spins or orbitals brings, so the crystal may be unstable against one.", "The hull is built from a list of measured and predicted phases of these elements, in the same method. Most of those were relaxed by a learned potential and then loosely by DFT, which in a few left the potential's cell as it was.", "In our tests the cohesive energies of 22 transition metals missed by 0.4 eV per atom on average, and a compound carries its elements' errors in proportion.", "The states at the Fermi level are averaged over about 0.1 eV.", "Our list of phases has no other structure of this formula, so none was compared."], "values": {"formation_energy_eV_per_atom": -0.718, "energy_above_hull_meV_per_atom": 56, "cohesive_energy_eV_per_atom": 4.89, "band_gap_eV": 0.0, "states_at_fermi_level_per_eV_per_atom": 0.63, "unenhanced_sommerfeld_coefficient_mJ_per_K2_per_mol_of_atoms": 1.48, "density_g_per_cm3": 9.6, "volume_Å3_per_atom": 15.83, "magnetic_order": "none", "dimensions_of_bonding": 3, "is_polar": false, "nearest_neighbours_Å": {"Rh–Zn": 2.74, "Zr–Pd": 2.74}, "neighbours": {"Zr": "4 Pd at 2.74 Å, 4 Rh at 2.74 Å and 6 Zn at 3.16 Å", "Rh": "4 Zn at 2.74 Å, 4 Zr at 2.74 Å and 6 Pd at 3.16 Å", "Pd": "4 Zr at 2.74 Å, 4 Zn at 2.74 Å and 6 Rh at 3.16 Å", "Zn": "4 Rh at 2.74 Å, 4 Pd at 2.74 Å and 6 Zr at 3.16 Å"}, "lowest_mixture_of_other_formulas": [{"formula": "ZrPd2Zn", "space_group": "Pmmn", "share_of_atoms": 0.5, "formation_energy_eV_per_atom": -0.7, "structure_is_from": "OQMD"}, {"formula": "ZrRh2Zn", "space_group": "Fm-3m", "share_of_atoms": 0.5, "formation_energy_eV_per_atom": -0.848, "structure_is_from": "the Materials Project"}], "energy_above_that_mixture_meV_per_atom": 56}, "structure": {"cell": {"a": 6.327}, "sites": [["Zr", "4a", 0, 0, 0], ["Rh", "4c", 0.25, 0.25, 0.25], ["Pd", "4d", 0.75, 0.75, 0.75], ["Zn", "4b", 0.5, 0.5, 0.5]], "relaxed_in": "r²SCAN", "before_relaxation": {"source": "a calculated one from the Alexandria database", "space_group": "F-43m", "cell": {"a": 6.386}, "sites": [["Zr", "4a", 0, 0, 0], ["Rh", "4c", 0.25, 0.25, 0.25], ["Pd", "4d", 0.75, 0.75, 0.75], ["Zn", "4b", 0.5, 0.5, 0.5]]}}, "notes_on_the_results": {"notes": ["The formation energy is relative to ω-Zr (lower in r²SCAN than its usual form), fcc Rh, fcc Pd (ferromagnetic in r²SCAN, unlike the real metal; the moments lower that metal by about 10 meV per Pd atom) and hcp Zn.", "No lower state came from starting with parallel or opposed spins."]}, "run_times": {"relaxation_and_ground_state": ["The learned potential PET-MAD, first guess at the structure, which DFT may not use (4 atoms): 11 s on 4 vCPUs (AMD EPYC).", "r²SCAN single point, 12 runs: from 6 s (4 atoms, 8×8×8 k-mesh, light settings) to 28 s (8 atoms, 256 k-points, spin-polarised, light settings) on 4 vCPUs (Intel Xeon), summing to 2.5 min.", "r²SCAN relaxation, 2 runs (4 atoms): 12 s (9×9×9 k-mesh, 5 steps) and 28 s (15×15×15 k-mesh, 4 steps) on 4 vCPUs (Intel Xeon).", "r²SCAN single point with band energies (4 atoms, 9×9×9 k-mesh, bands at 132 k-points): 10 s on 4 vCPUs (Intel Xeon).", "Together these used 14 vCPU-minutes."]}}